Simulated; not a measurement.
{"formula": "Ba6RhSn2", "space_group": "P2_1/c", "property": "Bader charges", "method": {"name": "r²SCAN, with Bader's analysis of the density", "program": "our DFT code", "known_error": "In our tests on over 100 crystals, our DFT code's and VASP's mean charges of an element differed by 0.01 e in the median, and by about 0.3 e at most, in perchlorates, where our DFT code's match a calculation with all the electrons."}, "notes": ["Sites are numbered by element in the order of the structure's list, and are given only where an element's atoms differ by 0.05 e or more.", "A Bader charge is not an oxidation state: in a salt it's usually smaller, and in an alloy it also counts how the atoms share the space.", "Our own script averages the atoms' charges, and gives any maximum of the density on a bond between two like atoms of a non-metal or metalloid to those atoms.", "Electrons between the atoms, as in an electride, count as an atom's unless the density has a maximum there.", "The values leave out spin–orbit coupling.", "The remaining notes are on the crystal's structure and ground state.", "r²SCAN can give a metal moments that are too large, or that the real one lacks, and can choose the wrong order."], "caution": "The crystal's structure or ground state is in some doubt; see the notes after the results.", "structure": {"cell": {"a": 8.038, "b": 8.763, "c": 13.989, "beta": 124.6}, "sites": [["Ba", "4e", 0.1498, 0.0285, 0.2479], ["Ba", "4e", 0.2311, 0.6989, 0.0532], ["Ba", "4e", 0.3567, 0.1772, 0.0514], ["Rh", "2a", 0, 0, 0], ["Sn", "4e", 0.2724, 0.083, 0.7493]], "relaxed_in": "r²SCAN", "starting_structure": "a calculated one from the Alexandria database"}, "values": {"mean_charges_e": {"Ba": 1.03, "Rh": -1.62, "Sn": -2.16}, "charges_of_unlike_sites_e": {"Ba1": 1.0, "Ba2": 1.06, "Ba3": 1.04}, "mean_basin_volumes_Å3": {"Ba": 37.5, "Rh": 35.6, "Sn": 69.0}, "electrons_outside_the_atoms_per_formula_unit": 0.25}, "ground_state": {"method": "r²SCAN", "program": "our DFT code", "energy_above_hull_meV_per_atom": 33, "magnetic_order": "ferromagnetic", "kind_of_order_is_decided_in_this_method": false}, "notes_on_the_results": {"notes": ["The density has maxima away from the nuclei, whose 0.25 electrons per formula unit belong to no atom.", "The remaining notes are on the crystal's structure and ground state.", "The magnetic order is undecided, since a rougher run with opposed spins, which are slight within the atomic spheres, ended near or below parallel spins and wasn't followed up."]}, "run_times": {"this_property": ["Our DFT code, r²SCAN single point with Bader charges (18 atoms, 120 k-points, spin-polarised): 2.5 min on 16 vCPUs (Intel Xeon)."]}}